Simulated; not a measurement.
{"formula": "ZnIn2O4", "space_group": "Fd-3m", "property": "lattice thermal conductivity", "of": {"temperature_K": 300}, "method": {"name": "the phonons' Boltzmann equation with three-phonon, four-phonon and isotope scattering, and wave-like tunnelling between branches, on forces from r²SCAN", "program": "The DFT code, phono3py 4.13 and FourPhonon 1.3, with our own scripts for the force constants", "known_error": "In our test of r²SCAN near 300 K on 44 crystals that are bonded in three dimensions, it lay typically 13% above single crystals' measured values and 50% above polycrystals', and one in ten was off by a factor of 2."}, "notes": ["The crystal is taken as perfectly ordered, and any mixing of its elements on one kind of site, as in a solid solution, would usually lower the conductivity, and greatly if their masses differ widely.", "The conductivity is a mean over directions, for the perfect lattice as it is at 0 K, whether or not that survives to this temperature.", "The force constants were fitted to the forces in 44 randomly displaced supercells, with Born charges found by perturbation theory with r²SCAN.", "The strongest bonds set the cubic forces' share, which says little of a loosely held atom.", "The carriers' medians are weighted by the heat that each mode carries, and that of the free path needn't be the product of the other two. These medians follow whichever modes still carry the heat, so more scattering can raise them.", "Branches are counted from the lowest at each wavevector.", "The phonons' mesh has 729 wavevectors, and a listed mode's share of the heat is that of all its equivalent wavevectors together. The modes nearest Γ also stand for the longer waves that the mesh misses, so their shares, and those of the lowest frequencies, depend on the mesh.", "Tunnelling between branches is in the conductivity, and is left out of the shares of the heat and of the medians.", "The grains' walls are taken to scatter every phonon.", "Wavevectors q are in the reciprocal axes of the conventional cell.", "The remaining notes are on the crystal's structure and ground state.", "The gap of an oxide of Zn, Cd, In or tetravalent Sn in r²SCAN is often half the real one."], "caution": "The crystal's structure or ground state is in some doubt; see the notes after the results.", "values": {"conductivity_W_per_m_K": 18, "isotopically_pure_conductivity_W_per_m_K": 18, "conductivity_in_100_nm_grains_W_per_m_K": 7.9, "frequency_below_which_heat_is_carried_in_100_nm_grains_cm-1": {"50%": 82, "90%": 185}, "percent_of_heat_by_the_lowest_three_branches_in_100_nm_grains": 60, "lattice_thermal_diffusivity_mm2_per_s": 6.9, "isochoric_heat_capacity_MJ_per_m3_K": 2.62, "heat_carriers": {"median_free_path_nm": 120, "median_speed_km_per_s": 2.9, "median_lifetime_ps": 39, "percent_of_heat_capacity_that_carries_half_the_heat": 0.67}, "frequency_below_which_heat_is_carried_cm-1": {"50%": 53, "90%": 133}, "percent_of_heat_by_frequency_cm-1": {"0 to 40": 26, "40 to 60": 31, "60 to 80": 16, "80 to 100": 9, "100 to 120": 7, "120 to 140": 4, "140 to 160": 2, "160 to 180": 2, "over 180": 5}, "percent_of_heat_by_branch": {"1": 28, "2": 31, "3": 20, "4": 2, "5": 2, "6": 6, "7 to 42": 11}, "modes_that_carry_the_most_heat": [{"branch": 3, "at": "q = (1/9, 1/9, 1/9)", "equivalent_wavevectors": 8, "frequency_cm-1": 44, "speed_km_per_s": 6.1, "lifetime_ps": 86, "percent_of_heat": 8.3}, {"branch": 2, "at": "q = (1/9, 1/9, 1/9)", "equivalent_wavevectors": 8, "frequency_cm-1": 21, "speed_km_per_s": 2.9, "lifetime_ps": 260, "percent_of_heat": 5.6}, {"branch": 1, "at": "q = (1/9, 1/9, 1/9)", "equivalent_wavevectors": 8, "frequency_cm-1": 21, "speed_km_per_s": 2.9, "lifetime_ps": 260, "percent_of_heat": 5.6}, {"branch": 1, "at": "q = (2/9, 0, 0)", "equivalent_wavevectors": 6, "frequency_cm-1": 27, "speed_km_per_s": 3.2, "lifetime_ps": 240, "percent_of_heat": 4.4}, {"branch": 2, "at": "q = (2/9, 0, 0)", "equivalent_wavevectors": 6, "frequency_cm-1": 27, "speed_km_per_s": 3.2, "lifetime_ps": 240, "percent_of_heat": 4.4}, {"branch": 1, "at": "q = (1/3, 1/9, 1/9)", "equivalent_wavevectors": 24, "frequency_cm-1": 42, "speed_km_per_s": 3.1, "lifetime_ps": 75, "percent_of_heat": 4.0}, {"branch": 3, "at": "q = (2/9, 0, 0)", "equivalent_wavevectors": 6, "frequency_cm-1": 48, "speed_km_per_s": 5.7, "lifetime_ps": 65, "percent_of_heat": 3.8}, {"branch": 2, "at": "q = (2/9, 2/9, 0)", "equivalent_wavevectors": 12, "frequency_cm-1": 39, "speed_km_per_s": 3.2, "lifetime_ps": 100, "percent_of_heat": 3.2}], "heat_capacity_weighted_anharmonic_linewidth_percent_of_frequency": 1.5, "cubic_forces_at_classical_thermal_displacements_percent_of_harmonic": 17, "four_phonon_percent_of_heat_carrying_phonons_scattering": 6, "tunnelling_percent_of_conductivity": 2}, "structure": {"origin_choice": 2, "cell": {"a": 8.925}, "sites": [["Zn", "8a", 0.125, 0.125, 0.125], ["In", "16d", 0.5, 0.5, 0.5], ["O", "32e", 0.256, 0.256, 0.256]], "relaxed_in": "r²SCAN", "starting_structure": "a calculated one from the Materials Project"}, "ground_state": {"method": "r²SCAN", "program": "dft", "energy_above_hull_meV_per_atom": 33, "magnetic_order": "none"}, "notes_on_the_results": {"notes": ["The conductivity would be 6% higher without four-phonon scattering, and 1% lower in the relaxation-time approximation.", "Our own correction for the longest sound waves, which phono3py's mesh samples poorly, gives 15% of the conductivity.", "Tunnelling isn't calculated again for the mean values without four-phonon scattering, with one isotope of each element and in grains, but is held at 0.43 W/(m K).", "By the fitted force constants, the lowest optical mode at Γ is 80 cm⁻¹, with 93% of its kinetic energy on In; and the lowest mode of the waves that double the cell, at L, is 72 cm⁻¹, moving the atoms mostly across the wavevector, with 77% of its kinetic energy on In and 14% on O.", "A separate calculation of its harmonic spectrum, by frozen waves, found no imaginary mode at its own wavevectors.", "The remaining notes are on the crystal's structure and ground state.", "Learned potentials relaxed some other structures of this formula and put them higher, and DFT didn't calculate them, so one may still be lower."]}, "run_times": {"this_property": ["Drawing of randomly displaced supercells: 1 s on 4 vCPUs (Intel Xeon).", "r²SCAN single point, 40 runs: from 14 s (42 atoms, 12 k-points) to 3.7 min (70 atoms, 3×3×3 k-mesh) on 4 vCPUs, summing to 27 min.", "r²SCAN single point, 8 runs: from 10 s (42 atoms, 18 k-points) to 20 s (70 atoms, 9 k-points) on 16 vCPUs (AMD EPYC), summing to 1.7 min.", "r²SCAN DFPT permittivity and Born charges with their ground state (14 atoms, 5×5×5 k-mesh, further k-points of its own for the field's response): 33 s on 4 vCPUs (AMD EPYC 9R45).", "phono3py and FourPhonon, phonon Boltzmann transport with three-phonon scattering and randomly sampled four-phonon processes, after a fit of force constants to given forces (14 atoms, 729 three-phonon q-points): 82 s on 16 vCPUs (Intel Xeon).", "Together these used 2.6 vCPU-hours."]}}